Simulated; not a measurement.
{"formula": "Ba2Sr7", "space_group": "P-3m1", "property": "electric field gradients and quadrupole couplings", "method": {"name": "r²SCAN", "program": "dft", "known_error": "In our tests on 74 crystals, 83 quadrupole couplings of various elements lay typically 10% from the measured ones, and within 25% four times in five, though small ones can be far off."}, "notes": ["The gradients are for atoms at rest. Vzz is the tensor's principal value of largest size. A coupling is the size of eQVzz/h, for the isotope's tabulated quadrupole moment Q (Stone, IAEA, INDC(NDS)-0833, 2021). A site's number counts its element's sites in the structure's order."], "caution": "Some of these results are doubtful; see the notes after them.", "structure": {"cell": {"a": 6.918, "c": 12.706}, "sites": [["Ba", "2d", "1/3", "2/3", 0.2208], ["Sr", "1a", 0, 0, 0], ["Sr", "2c", 0, 0, 0.3364], ["Sr", "2d", "1/3", "2/3", 0.5563], ["Sr", "2d", "1/3", "2/3", 0.8882]], "relaxed_in": "r²SCAN", "starting_structure": "a guess, made by putting other elements into another crystal's structure, and relaxing or resizing it with learned potentials"}, "values": {"sites": {"Ba": {"Vzz_1e21_V_per_m2": 0.09, "asymmetry": 0.41, "isotope": "137Ba", "quadrupole_coupling_size_MHz": 0.537, "highest_NQR_line_MHz": 0.276}, "Sr1": {"Vzz_1e21_V_per_m2": 0.21, "asymmetry": 0.01, "isotope": "87Sr", "quadrupole_coupling_size_MHz": 1.55, "highest_NQR_line_MHz": 0.259}, "Sr2": {"Vzz_1e21_V_per_m2": -0.16, "asymmetry": 0.18, "isotope": "87Sr", "quadrupole_coupling_size_MHz": 1.21, "highest_NQR_line_MHz": 0.201}, "Sr3": {"Vzz_1e21_V_per_m2": 0.52, "asymmetry": 0.07, "isotope": "87Sr", "quadrupole_coupling_size_MHz": 3.82, "highest_NQR_line_MHz": 0.637}, "Sr4": {"Vzz_1e21_V_per_m2": -0.14, "asymmetry": 0.02, "isotope": "87Sr", "quadrupole_coupling_size_MHz": 1.01, "highest_NQR_line_MHz": 0.168}}}, "ground_state": {"method": "r²SCAN", "program": "dft", "energy_above_hull_meV_per_atom": 0, "magnetic_order": "none"}, "notes_on_the_results": {"notes": ["At Ba, a coarser mesh of k-points changes the gradient by 34%.", "At Sr1, Sr2, Sr3 and Sr4, a coarser mesh of k-points may change the gradient by up to a quarter, or by 0.04 × 10²¹ V/m² where it is small.", "The remaining notes are on the crystal's structure and ground state.", "No moments are counted, by the atomic spheres and the net moment, but the run that gives the ground state's energy is spin-polarised, which the real crystal may not be. Its spin density's absolute value adds up to 0.50 μB per atom. Other results here may be for a state without spin.", "A distortion to a lower symmetry strains the crystal by up to 0.4%, which is averaged out in the structure that is given."]}, "run_times": {"this_property": ["r²SCAN single point with electric field gradients, 2 runs (18 atoms): 25 s (90 k-points) and 37 s (192 k-points) on 16 vCPUs (AMD EPYC)."]}}